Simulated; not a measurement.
{"formula": "TlCuThSe3", "space_group": "Cmcm", "property": "electronic permittivity and Born charges", "method": {"name": "HSE06 perturbation theory, with the ions held, on the structure from r²SCAN+rVV10", "program": "dft", "known_error": "In our tests of HSE06 on 19 crystals without moments, the electronic permittivity was typically 2% from the measured one, and at worst 35% too low."}, "notes": ["The indices and the reflectance, at normal incidence, hold well below the gap and above the vibrations, and the polarisability is by Clausius and Mossotti's relation. A single permittivity is a mean over directions, and the single index and the reflectance follow from the mean electronic permittivity. The principal indices are listed lowest first, and the birefringence is their spread.", "Tensors have x along a and y in the plane of a and b, and a Born tensor is that of the atom at its site's listed position, with a row for each direction of the field. An element's sites are numbered in the structure's order.", "The structure's stability wasn't tested in HSE06.", "The values leave out spin–orbit coupling.", "The remaining notes are on the crystal's structure and ground state.", "r²SCAN+rVV10 puts Cu's and Ag's filled d levels too high, so such a compound's gap is typically 0.6 to 1.1 eV too narrow, and can close."], "caution": "Some of these results are doubtful; see the notes after them.", "values": {"electronic_permittivity": 7.36, "refractive_index": 2.71, "principal_refractive_indices": [2.576, 2.748, 2.809], "birefringence": 0.233, "reflectance_below_the_gap": 0.213, "electronic_polarisability_Å3_per_formula_unit": 26.2, "electronic_permittivity_tensor": [[7.89, 0, 0], [0, 6.63, 0], [0, 0, 7.55]], "born_charges_e": [{"site": "Tl", "mean": 2.25, "tensor": [[2.18, 0, 0], [0, 2.75, 0], [0, 0, 1.83]]}, {"site": "Cu", "mean": 0.45, "tensor": [[0.64, 0, 0], [0, 0.52, 0], [0, 0, 0.2]]}, {"site": "Th", "mean": 5.0, "tensor": [[5.86, 0, 0], [0, 2.84, -0.2], [0, 0.49, 6.28]]}, {"site": "Se1", "mean": -2.6, "tensor": [[-1.91, 0, 0], [0, -1.76, 0], [0, 0, -4.13]]}, {"site": "Se2", "mean": -2.55, "tensor": [[-3.38, 0, 0], [0, -2.18, 0.37], [0, 0.78, -2.09]]}]}, "structure": {"cell": {"a": 4.173, "b": 14.232, "c": 10.887}, "sites": [["Tl", "4c", 0, 0.2518, 0.25], ["Cu", "4c", 0, 0.5343, 0.25], ["Th", "4a", 0, 0, 0], ["Se", "4c", 0, 0.9328, 0.25], ["Se", "8f", 0, 0.367, 0.5664]], "relaxed_in": "r²SCAN+rVV10", "starting_structure": "a measured one from the Crystallography Open Database"}, "ground_state": {"method": "r²SCAN+rVV10", "program": "dft", "energy_above_hull_meV_per_atom": 0, "magnetic_order": "none"}, "notes_on_the_results": {"notes": ["Those differ slightly, which adds to the error of any difference between the runs, and can by itself fail a check.", "The field's k-mesh was a little too coarse. So HSE06's response is corrected by two thirds of the change that r²SCAN shows from that mesh to a converged one, since HSE06's electronic permittivity changed by about that share in our tests. Uncorrected, the mean electronic permittivity is 7.20."]}, "run_times": {"this_property": ["HSE06 single point (12 atoms, 20 k-points): 22 s on 16 vCPUs (AMD EPYC).", "HSE06 DFPT permittivity and Born charges with their ground state (12 atoms, 20 k-points): 14 min on 32 vCPUs (AMD EPYC).", "r²SCAN DFPT permittivity and Born charges with their ground state (12 atoms, 20 k-points): 73 s on 16 vCPUs (AMD EPYC).", "r²SCAN DFPT permittivity and Born charges with their ground state (12 atoms, 81 k-points, further k-points of its own for the field's response): 39 s on 16 vCPUs (AMD EPYC).", "Together these used 8.1 vCPU-hours."]}}